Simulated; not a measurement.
{"formula": "CsBiZnF6", "space_group": "P-31c", "property": "spin–orbit splittings at the band edges", "method": {"name": "r²SCAN with spin–orbit coupling", "program": "dft", "known_error": "In our tests on 11 semiconductors with no atom heavier than tellurium, r²SCAN's split-off energies were typically 5% under the measured ones (in Carrier and Wei, arXiv:cond-mat/0403409), while its gaps are usually too narrow, and its spin splittings have had only one test against measurement (Sakano et al., arXiv:1205.3005)."}, "notes": ["The bands, and so the gap, were made self-consistent with spin–orbit coupling, with no atom moved.", "The crystal has an inversion, which with time reversal keeps every level twofold, so no band's spins are split.", "Coordinates of k are in the reciprocal axes of the conventional cell.", "The remaining notes are on the crystal's structure and ground state.", "Without spin–orbit coupling, the gap in r²SCAN of a compound of Pb, Bi or Po can be far wider than the real one, as it is in PbTe and Bi₂Te₃.", "With spin–orbit coupling a gap in r²SCAN is usually too narrow, so it needn't be nearer the real one than the gap without."], "structure": {"cell": {"a": 5.858, "c": 12.643}, "sites": [["Cs", "2b", 0, 0, 0], ["Bi", "2c", "1/3", "2/3", 0.25], ["Zn", "2d", "2/3", "1/3", 0.25], ["F", "12i", 0.0285, 0.4025, 0.6578]], "relaxed_in": "r²SCAN", "starting_structure": "a calculated one from the Alexandria database"}, "values": {"r²SCAN_gap_without_the_coupling_eV": 5.04, "r²SCAN_gap_with_the_coupling_eV": 4.43, "valence_top_at": "near k = (0.33, 0.29, 0.08)", "conduction_bottom_at": "Γ", "valence_spin_splitting_meV": 0, "valence_spin_splitting_coefficient_α_eV_Å": 0, "conduction_spin_splitting_meV": 0, "conduction_spin_splitting_coefficient_α_eV_Å": 0}, "ground_state": {"method": "r²SCAN", "program": "dft", "energy_above_hull_meV_per_atom": 67, "magnetic_order": "none"}, "notes_on_the_results": {"notes": ["Without the coupling, neither edge is a threefold level that lies clear of the other bands, so no split-off energy is given."]}, "run_times": {"this_property": ["r²SCAN+SOC single point with band energies (18 atoms, 32 k-points, with a search for the band edges over many further k-points): 7 s on 16 vCPUs (AMD EPYC)."]}}